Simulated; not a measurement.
{"formula": "Zn3Al2Se6", "space_group": "R3", "property": "infrared spectrum", "method": {"name": "r²SCAN, from the harmonic vibrations at Γ and the Born charges", "program": "dft", "known_error": "In our tests of r²SCAN on 200 measured infrared and Raman lines of 41 crystals, half of the frequencies were within 1.6% and nine in ten within 7%, soft ones worst, but no intensity was compared with a measurement."}, "notes": ["By symmetry, the optical modes are 10A + 10E, seen in both Raman and infrared spectra.", "Only a few kinds of bond are examined in naming a mode's motion, so it may also stretch others.", "The lines are at their harmonic, transverse frequencies. Stability away from Γ wasn't calculated. Intensities are areas, averaged over directions and for a mole of the formula as it's written. A relative one has the largest as 100. Brackets give the direction of the field that is absorbed. Only the main shares of the kinetic energy are given.", "The remaining notes are on the crystal's structure and ground state.", "The gap in r²SCAN is typically 20 to 30% too narrow, by our tests."], "structure": {"cell": {"a": 6.871, "c": 19.322}, "sites": [["Zn", "9b", 0.0058, 0.3153, 0], ["Al", "3a", 0, 0, 0.1646], ["Al", "3a", 0, 0, 0.501], ["Se", "3a", 0, 0, 0.29], ["Se", "3a", 0, 0, 0.6267], ["Se", "3a", 0, 0, 0.9476], ["Se", "9b", 0.0031, 0.3348, 0.1273]], "relaxed_in": "r²SCAN", "starting_structure": "a calculated one, made by putting other elements into a structure from the Materials Project or the Crystallography Open Database and relaxing it with the learned potential PET-OMat"}, "values": {"infrared_active_lines": 20, "strongest_line_cm-1": 339, "its_intensity_km_per_mol": 1080, "total_intensity_km_per_mol": 2772, "highest_polar_longitudinal_frequency_cm-1": 382, "lines": [{"frequency_cm-1": 60, "symmetry": "E (⊥ c)", "relative_intensity": 0, "raman_active": true, "kinetic_energy": "Se 65%, Zn 27%"}, {"frequency_cm-1": 73, "symmetry": "E (⊥ c)", "relative_intensity": 1, "raman_active": true, "kinetic_energy": "Se 51%, Zn 47%"}, {"frequency_cm-1": 80, "symmetry": "A (∥ c)", "relative_intensity": 1, "raman_active": true, "kinetic_energy": "Se 74%, Zn 20%"}, {"frequency_cm-1": 92, "symmetry": "A (∥ c)", "relative_intensity": 0, "raman_active": true, "kinetic_energy": "Se 59%, Zn 28%"}, {"frequency_cm-1": 93, "symmetry": "E (⊥ c)", "relative_intensity": 0, "raman_active": true, "kinetic_energy": "Zn 69%, Se 31%"}, {"frequency_cm-1": 124, "symmetry": "A (∥ c)", "relative_intensity": 1, "raman_active": true, "kinetic_energy": "Se 78%, Zn 21%"}, {"frequency_cm-1": 128, "symmetry": "E (⊥ c)", "relative_intensity": 0, "raman_active": true, "kinetic_energy": "Se 82%, Al 15%"}, {"frequency_cm-1": 165, "symmetry": "A (∥ c)", "relative_intensity": 4, "raman_active": true, "kinetic_energy": "Zn 58%, Se 40%", "motion": "stretches Zn–Se"}, {"frequency_cm-1": 174, "symmetry": "E (⊥ c)", "relative_intensity": 12, "raman_active": true, "kinetic_energy": "Se 81%, Zn 18%", "motion": "stretches Zn–Se"}, {"frequency_cm-1": 182, "symmetry": "A (∥ c)", "relative_intensity": 15, "raman_active": true, "kinetic_energy": "Zn 61%, Se 38%", "motion": "stretches Zn–Se"}, {"frequency_cm-1": 188, "symmetry": "E (⊥ c)", "relative_intensity": 23, "raman_active": true, "kinetic_energy": "Se 73%, Zn 27%", "motion": "stretches Zn–Se"}, {"frequency_cm-1": 199, "symmetry": "E (⊥ c)", "relative_intensity": 4, "raman_active": true, "kinetic_energy": "Se 65%, Zn 35%", "motion": "stretches Zn–Se"}, {"frequency_cm-1": 201, "symmetry": "A (∥ c)", "relative_intensity": 4, "raman_active": true, "kinetic_energy": "Se 87%"}, {"frequency_cm-1": 212, "symmetry": "A (∥ c)", "relative_intensity": 0, "raman_active": true, "kinetic_energy": "Se 99%"}, {"frequency_cm-1": 236, "symmetry": "A (∥ c)", "relative_intensity": 9, "raman_active": true, "kinetic_energy": "Zn 69%, Se 31%", "motion": "stretches Zn–Se"}, {"frequency_cm-1": 245, "symmetry": "E (⊥ c)", "relative_intensity": 15, "raman_active": true, "kinetic_energy": "Se 53%, Zn 47%", "motion": "stretches Zn–Se"}, {"frequency_cm-1": 330, "symmetry": "A (∥ c)", "relative_intensity": 0, "raman_active": true, "kinetic_energy": "Al 82%, Se 17%", "motion": "stretches Al–Se"}, {"frequency_cm-1": 339, "symmetry": "E (⊥ c)", "relative_intensity": 100, "raman_active": true, "kinetic_energy": "Al 76%, Se 24%", "motion": "stretches Al–Se"}, {"frequency_cm-1": 351, "symmetry": "A (∥ c)", "relative_intensity": 57, "raman_active": true, "kinetic_energy": "Al 86%", "motion": "stretches Al–Se"}, {"frequency_cm-1": 364, "symmetry": "E (⊥ c)", "relative_intensity": 8, "raman_active": true, "kinetic_energy": "Al 88%", "motion": "stretches Al–Se"}]}, "ground_state": {"method": "r²SCAN", "program": "dft", "energy_above_hull_meV_per_atom": 21, "magnetic_order": "none"}, "notes_on_the_results": {"notes": ["The Born charges, as means over directions and each element's atoms, are 2.00 for Zn, 2.52 for Al and −1.84 for Se. A line's dipole needn't follow from the mean Born charges, since their principal values run from −2.31 to −0.88 for Se."]}, "run_times": {"this_property": ["r²SCAN DFPT Γ-point phonons, permittivity and Born charges with their ground state (11 atoms, 4×4×4 k-mesh, further k-points of its own for the field's response): 62 s on 16 vCPUs (AMD EPYC)."]}}